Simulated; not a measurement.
{"formula": "ScVO2Br2", "space_group": "Pmm2", "property": "magnetic ordering temperature, exchange couplings and magnons", "method": {"name": "r²SCAN+U+rVV10 (U = 1 eV on V) fit to collinear orders' energies, with a classical Monte Carlo", "program": "The DFT code and UppASD 6.0.2", "known_error": "On oxides and fluorides with a U it was mostly too low, and came within a quarter of the measured ordering temperature for 7 of 9 in our first test but only 1 of 11 in a second, where it gave 0.1 to 2 times the measured one, and it was far too high for a ferromagnetic iodide."}, "notes": ["The couplings are from the energies of collinear orders, with the relaxed crystal held. 16 runs were made, in cells of up to 24 atoms. The k-meshes have 20 to 48 points.", "The Curie–Weiss temperature is much rougher than an ordering temperature, and can have the wrong sign where couplings compete.", "A coupling's neighbours are the number of such pairs that an atom of its first site has, on average.", "With the same couplings, quantum spins S would have mean-field and Curie–Weiss temperatures (S + 1)/S times as large as these classical ones.", "With a U the couplings and magnons may still be too strong. Classical spins order too low, which can hide that in the temperature.", "The remaining notes are on the crystal's structure and ground state.", "In our tests on oxides, the gap in r²SCAN with a U missed measured ones by 0.5 eV on average, and was about as often too wide as too narrow.", "r²SCAN+U+rVV10 can choose the wrong magnetic order, or give one to a crystal that really has none."], "caution": "Some of these results are doubtful; see the notes after them.", "structure": {"cell": {"a": 3.494, "b": 3.847, "c": 8.521}, "sites": [["Sc", "1a", 0, 0, 0], ["V", "1d", 0.5, 0.5, 0.2135], ["O", "1b", 0, 0.5, 0.0749], ["O", "1c", 0.5, 0, 0.1456], ["Br", "1b", 0, 0.5, 0.4289], ["Br", "1c", 0.5, 0, 0.7668]], "relaxed_in": "r²SCAN+U+rVV10 (U = 1 eV on V)", "starting_structure": "a calculated one from the Open Quantum Materials Database"}, "values": {"neel_temperature_K": 13, "mean_field_temperature_K": 56, "curie_weiss_temperature_K": -36, "model_keeps_the_order": true, "magnon_bandwidth_meV": 19, "fastest_magnon_speed_km_per_s": 7.0, "mean_spins_with_what_they_induce_μB": {"V": 2.0}, "chief_couplings": [{"pair": "V–V", "distance_Å": 3.49, "neighbours": 2, "spins": "parallel", "J_meV": 1.7}, {"pair": "V–V", "distance_Å": 3.85, "neighbours": 2, "spins": "opposed", "J_meV": -5.99}, {"pair": "V–V", "distance_Å": 5.2, "neighbours": 4, "spins": "opposed", "J_meV": 0.0}, {"pair": "V–V", "distance_Å": 6.99, "neighbours": 2, "spins": "parallel", "J_meV": -0.39}]}, "ground_state": {"method": "r²SCAN+U+rVV10", "program": "dft", "energy_above_hull_meV_per_atom": 16, "magnetic_order": "antiferromagnetic"}, "notes_on_the_results": {"notes": ["They are fitted to E = −Σ J e·e over pairs of unit vectors, so a positive J favours parallel spins. There are 5 couplings, out to 8.5 Å, which take in those of longer bonds. Of the couplings, 1 is too small to tell from none, and taken as none. The fit misses the energies by 0.01 meV per spin, where those energies span 15 meV per spin.", "All of one atom's couplings add up to: V +14.6 meV. In such a sum each counts as positive where it favours this order. In the model, parallel spins lie 12 meV per spin above this order, with the structure held.", "In the model this order is stable against every small turn, so no spiral, canting or other order lies lower.", "In one direction its order has next to no stiffness, since its layers or chains are hardly coupled or since couplings cancel, and a lone layer or chain of such spins never quite orders. So the Monte Carlo's figure is only an estimate: the temperature at which the order spreads across the finite sample that was simulated, or across one of its layers. Whether and where the real crystal orders would depend on its anisotropy and on quantum fluctuations, which are left out.", "The magnons are from linear spin-wave theory without anisotropy. The long waves' speed in the slowest direction couldn't be settled."]}, "run_times": {"this_property": ["r²SCAN+U+rVV10 single point, 14 runs (spin-polarised): from 19 s (12 atoms, 40 k-points) to 53 s (24 atoms, 20 k-points) on 4 vCPUs (Intel Xeon), summing to 6.8 min.", "r²SCAN+U+rVV10 single point, 2 runs (24 atoms, 3×3×3 k-mesh, spin-polarised): 19 to 23 s each on 16 vCPUs (Intel Xeon).", "UppASD, classical Heisenberg Monte Carlo temperature scan with the model's ground state and spin waves (2 spins and 10 couplings per cell, supercells of some thousands of spins): 34 s on 16 vCPUs (AMD EPYC).", "Together these used 48 vCPU-minutes."]}}